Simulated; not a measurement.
{"formula": "Hf4Ag3Au", "space_group": "P4mm", "property": "relaxed structure and formation energy", "method": {"name": "r²SCAN", "program": "dft", "known_error": "On alloys and other crystals with few anions or none in our tests, it missed measured formation enthalpies by 0.05 eV per atom and volumes by 1.5% on average. Its competing phases and elements may have used any of our builds. Put on one zero, their energies agreed within 0.13 meV per atom in nine of ten, but about one magnetic run in fifty ended in another state."}, "notes": ["A learned potential took the relaxation's first steps, and DFT finished it. No distortion of lower symmetry was looked for, except any that an order of spins or orbitals brings, so the crystal may be unstable against one.", "The values with spin–orbit coupling rest on a further run, with no atom moved. All the others leave it out.", "The hull is built from a list of measured and predicted phases of these elements, in the same method. Most of those were relaxed by a learned potential and then loosely by DFT, which in a few left the potential's cell as it was.", "In our tests the cohesive energies of 22 transition metals missed by 0.4 eV per atom on average, and a compound carries its elements' errors in proportion.", "The states at the Fermi level are averaged over about 0.1 eV.", "A label such as Hf1 counts that element's sites, in the structure's order.", "The formation energy is relative to hcp Hf, fcc Ag and fcc Au.", "Our list of phases has no other structure of this formula, so none was compared."], "values": {"formation_energy_eV_per_atom": -0.234, "energy_above_hull_meV_per_atom": 0, "cohesive_energy_eV_per_atom": 4.92, "band_gap_eV": 0.0, "states_at_fermi_level_per_eV_per_atom": 0.5, "unenhanced_sommerfeld_coefficient_mJ_per_K2_per_mol_of_atoms": 1.18, "density_g_per_cm3": 13.29, "volume_Å3_per_atom": 19.28, "magnetic_order": "none", "formation_energy_with_spin_orbit_eV_per_atom": -0.243, "band_gap_with_spin_orbit_eV": 0.0, "states_at_fermi_level_with_spin_orbit_per_eV_per_atom": 0.48, "dimensions_of_bonding": 3, "is_polar": true, "nearest_neighbours_Å": {"Ag–Ag": 2.85, "Hf–Au": 2.86, "Hf–Ag": 2.89}, "neighbours": {"Hf1": "6 Ag (4 at 2.91, 1 at 3.09 and 1 at 3.42 Å) and 8 Hf (4 at 3.05 and 4 at 3.44 Å)", "Hf2": "4 Ag at 2.89 Å, 8 Hf (4 at 3.08 and 4 at 3.44 Å) and 2 Au at 3.12 and 3.39 Å", "Hf3": "2 Au at 2.86 Å, 4 Ag (2 at 2.90, 1 at 3.07 and 1 at 3.44 Å) and 8 Hf (2 at 3.05, 2 at 3.08 and 4 at 3.44 Å)", "Ag1": "4 Ag at 2.85 Å and 6 Hf (4 at 2.90, 1 at 3.09 and 1 at 3.42 Å)", "Ag2": "2 Ag at 2.85 Å, 6 Hf (5 at 2.89 to 3.07 and 1 at 3.44 Å) and 2 Au at 2.89 Å", "Au": "6 Hf (4 at 2.86, 1 at 3.12 and 1 at 3.39 Å) and 4 Ag at 2.89 Å"}, "lowest_mixture_of_other_formulas": [{"formula": "HfAg", "space_group": "P4/nmm", "share_of_atoms": 0.5, "formation_energy_eV_per_atom": -0.11, "structure_is_from": "the Materials Project"}, {"formula": "Hf2AgAu", "space_group": "Pmma", "share_of_atoms": 0.5, "formation_energy_eV_per_atom": -0.355, "structure_is_from": "OQMD"}], "energy_above_that_mixture_meV_per_atom": -2}, "structure": {"cell": {"a": 4.868, "c": 6.51}, "sites": [["Hf", "1a", 0, 0, 0], ["Hf", "1b", 0.5, 0.5, 0.007], ["Hf", "2c", 0.5, 0, 0.7166], ["Ag", "1a", 0, 0, 0.474], ["Ag", "2c", 0.5, 0, 0.245], ["Au", "1b", 0.5, 0.5, 0.4857]], "relaxed_in": "r²SCAN", "before_relaxation": {"source": "a guess, made by putting other elements into another crystal's structure, and relaxing or resizing it with learned potentials", "space_group": "P4mm", "cell": {"a": 4.889, "c": 6.452}, "sites": [["Hf", "1a", 0, 0, 0], ["Hf", "1b", 0.5, 0.5, 0.0076], ["Hf", "2c", 0.5, 0, 0.7191], ["Ag", "1a", 0, 0, 0.4729], ["Ag", "2c", 0.5, 0, 0.2461], ["Au", "1b", 0.5, 0.5, 0.485]]}}, "notes_on_the_results": {"notes": ["The relaxed crystal is itself among the listed phases, one built by analogy with a form of Zr₄Ag₃Au.", "No lower state came from starting with parallel spins."]}, "run_times": {"relaxation_and_ground_state": ["The learned potential PET-MAD, first guess at the structure, which DFT may not use (8 atoms): 16 s on 4 vCPUs (AMD EPYC).", "r²SCAN single point, 5 runs (8 atoms): from 12 s (200 k-points, light settings) to 31 s (588 k-points) on 4 vCPUs (AMD EPYC), summing to 1.7 min.", "r²SCAN relaxation (8 atoms, 256 k-points, 5 steps): 33 s on 4 vCPUs (AMD EPYC).", "r²SCAN single point with band energies (8 atoms, 294 k-points, bands at 157 k-points): 41 s on 4 vCPUs (AMD EPYC).", "r²SCAN single point with density of states (8 atoms, 108 k-points, 864-point k-mesh for the density of states): 28 s on 4 vCPUs (AMD EPYC).", "r²SCAN+SOC single point with density of states (8 atoms, 108 k-points, 864-point k-mesh for the density of states): 27 s on 16 vCPUs (AMD EPYC).", "Together these used 22 vCPU-minutes."]}}